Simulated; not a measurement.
{"formula": "Pt7Cu3", "space_group": "C2/m", "property": "plasma frequency and Fermi velocity", "method": {"name": "r²SCAN", "program": "The DFT code and BoltzTraP2 26.3.1", "known_error": "In our tests on 28 metals, its plasma frequencies missed the measured ones by 13% in the median and were mostly too high, most of all in the magnets Fe and FeSn, at 1.7 and 2.6 times the measured."}, "notes": ["BoltzTraP2 interpolated the bands from 8696 irreducible k-points. The sums over the Fermi surface are at 300 K, without spin–orbit coupling. The plasma frequency is Drude's, unscreened. All electrons are taken to have one mean free path λ, which isn't calculated. Correlations that make electrons heavier are left out."], "structure": {"cell": {"a": 13.896, "b": 3.849, "c": 5.448, "beta": 101.78}, "sites": [["Pt", "2a", 0, 0, 0], ["Pt", "4i", 0.2005, 0, 0.6031], ["Pt", "4i", 0.3972, 0, 0.1997], ["Pt", "4i", 0.4008, 0, 0.7011], ["Cu", "2c", 0, 0, 0.5], ["Cu", "4i", 0.2014, 0, 0.0972]], "relaxed_in": "r²SCAN", "starting_structure": "a calculated one from the Alexandria database"}, "values": {"plasma_frequency_eV": 4.57, "rms_fermi_velocity_1e5_m_per_s": 4.06, "resistivity_times_mean_free_path_1e-16_ohm_m2": 10.9, "lowest_plasma_frequency_eV": 3.57, "highest_plasma_frequency_eV": 5.23, "resistivity_times_mean_free_path_along_best_axis_1e-16_ohm_m2": 8.89, "resistivity_times_mean_free_path_along_worst_axis_1e-16_ohm_m2": 16.0}, "ground_state": {"method": "r²SCAN", "program": "dft", "energy_above_hull_meV_per_atom": 19, "magnetic_order": "none"}, "notes_on_the_results": {"notes": ["The plasma frequency is 5.23 eV at 14° from c, 4.76 along b and 3.57 at 14° from the normal to the bc plane, with a root mean square of 4.57. On their own k-mesh, these sums have 0.69 states per eV and atom at the Fermi level.", "The resistivity times λ is 8.89 × 10⁻¹⁶ Ω m² at 11° from c, 10.1 along b and 16.0 at 11° from the normal to the bc plane, with a harmonic mean of 10.9."]}, "run_times": {"this_property": ["r²SCAN single point with band energies, 22 runs (10 atoms, 336 k-points): from 12 s (bands at 164 k-points) to 34 s (bands at 550 k-points) on 16 vCPUs, summing to 8.6 min.", "BoltzTraP2, band interpolation and Boltzmann transport, 4 runs (10 atoms, 9 bands): from 5 s (164 irreducible k-points) to 50 s (3,087 irreducible k-points) on 4 vCPUs (AMD EPYC), summing to 71 s.", "BoltzTraP2, band interpolation and Boltzmann transport (10 atoms, 9 bands, 8,696 irreducible k-points): 3.2 min on 32 vCPUs (AMD EPYC).", "Together these used 4.1 vCPU-hours."]}}